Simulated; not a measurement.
{"formula": "Ba3MgRu2O9", "space_group": "P-3m1", "property": "Bader charges", "method": {"name": "r²SCAN, with Bader's analysis of the density", "program": "our DFT code", "known_error": "In our tests on over 100 crystals, our DFT code's and VASP's mean charges of an element differed by 0.01 e in the median, and by about 0.3 e at most, in perchlorates, where our DFT code's match a calculation with all the electrons."}, "notes": ["A Bader charge is not an oxidation state: in a salt it's usually smaller, and in an alloy it also counts how the atoms share the space.", "Our own script averages the atoms' charges, and gives any maximum of the density on a bond between two like atoms of a non-metal or metalloid to those atoms.", "The remaining notes are on the crystal's structure and ground state.", "r²SCAN can choose the wrong magnetic order, or give one to a crystal that really has none."], "caution": "The crystal's structure or ground state is in some doubt; see the notes after the results.", "values": {"mean_charges_e": {"Ba": 1.59, "Mg": 1.77, "Ru": 2.07, "O": -1.19}, "mean_basin_volumes_Å3": {"Ba": 20.7, "Mg": 4.7, "Ru": 9.7, "O": 12.2}}, "structure": {"cell": {"a": 5.695, "c": 6.976}, "sites": [["Ba", "1a", 0, 0, 0], ["Ba", "2d", "1/3", "2/3", 0.334], ["Mg", "1b", 0, 0, 0.5], ["Ru", "2d", "1/3", "2/3", 0.8295], ["O", "3e", 0.5, 0, 0], ["O", "6i", 0.1735, 0.8265, 0.6754]], "relaxed_in": "r²SCAN", "starting_structure": "a calculated one from the Alexandria database"}, "ground_state": {"method": "r²SCAN", "program": "our DFT code", "energy_above_hull_meV_per_atom": 12, "magnetic_order": "antiferromagnetic"}, "notes_on_the_results": {"notes": ["The remaining notes are on the crystal's structure and ground state.", "The crystal lies 12 meV per atom above another structure of this formula, one from the Materials Project in space group P6_3/mmc.", "Without a U, the gap in r²SCAN of a compound with moments on an open d shell can be several times too narrow.", "The ground state leaves out spin–orbit coupling, which is strong on Ru, and can change or remove the moments, and with them the order and any gap."]}, "run_times": {"this_property": ["Our DFT code, r²SCAN single point with Bader charges (15 atoms, 243 k-points, spin-polarised): 25 s on 16 vCPUs (AMD EPYC)."]}}